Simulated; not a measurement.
{"formula": "Ba2La2MgTi3O12", "space_group": "P-3", "property": "electric field gradients and quadrupole couplings", "method": {"name": "r²SCAN", "program": "dft", "known_error": "These runs use's own PAW data, which differ from the ground state's."}, "notes": ["The gradients are for atoms at rest. Vzz is the tensor's principal value of largest size. A coupling is the size of eQVzz/h, for the isotope's tabulated quadrupole moment Q (Stone, IAEA, INDC(NDS)-0833, 2021). A site's number counts its element's sites in the structure's order.", "The remaining notes are on the crystal's structure and ground state.", "The gap in r²SCAN is typically 20 to 30% too narrow, by our tests."], "caution": "Some of these results are doubtful; see the notes after them.", "values": {"sites": {"Ba1": {"Vzz_1e21_V_per_m2": 2.25, "asymmetry": 0.0, "isotope": "137Ba", "quadrupole_coupling_size_MHz": 12.9, "highest_NQR_line_MHz": 6.43}, "Ba2": {"Vzz_1e21_V_per_m2": 3.88, "asymmetry": 0.0, "isotope": "137Ba", "quadrupole_coupling_size_MHz": 22.1, "highest_NQR_line_MHz": 11.1}, "Ba3": {"Vzz_1e21_V_per_m2": 0.7, "asymmetry": 0.0, "isotope": "137Ba", "quadrupole_coupling_size_MHz": 4.02, "highest_NQR_line_MHz": 2.01}, "La1": {"Vzz_1e21_V_per_m2": 8.46, "asymmetry": 0.0, "Vzz_axis": "along c", "isotope": "139La", "quadrupole_coupling_size_MHz": 42.1, "highest_NQR_line_MHz": 9.03}, "La2": {"Vzz_1e21_V_per_m2": 10.9, "asymmetry": 0.0, "Vzz_axis": "along c", "isotope": "139La", "quadrupole_coupling_size_MHz": 54.1, "highest_NQR_line_MHz": 11.6}, "La3": {"Vzz_1e21_V_per_m2": 3.87, "asymmetry": 0.0, "Vzz_axis": "along c", "isotope": "139La", "quadrupole_coupling_size_MHz": 19.3, "highest_NQR_line_MHz": 4.13}, "Mg1": {"Vzz_1e21_V_per_m2": 0.5, "asymmetry": 0.0, "isotope": "25Mg", "quadrupole_coupling_size_MHz": 2.4, "highest_NQR_line_MHz": 0.72}, "Mg2": {"Vzz_1e21_V_per_m2": 0.63, "asymmetry": 0.0, "isotope": "25Mg", "quadrupole_coupling_size_MHz": 3.01, "highest_NQR_line_MHz": 0.903}, "Ti1": {"Vzz_1e21_V_per_m2": -0.197, "asymmetry": 0.0, "isotope": "49Ti", "quadrupole_coupling_size_MHz": 1.17, "highest_NQR_line_MHz": 0.252}, "Ti2": {"Vzz_1e21_V_per_m2": 0.031, "asymmetry": 0.0, "isotope": "49Ti", "quadrupole_coupling_size_MHz": 0.183, "highest_NQR_line_MHz": 0.039}, "Ti3": {"Vzz_1e21_V_per_m2": -0.167, "asymmetry": 0.0, "isotope": "49Ti", "quadrupole_coupling_size_MHz": 0.996, "highest_NQR_line_MHz": 0.213}, "Ti4": {"Vzz_1e21_V_per_m2": -0.57, "asymmetry": 0.0, "isotope": "49Ti", "quadrupole_coupling_size_MHz": 3.38, "highest_NQR_line_MHz": 0.724}, "Ti5": {"Vzz_1e21_V_per_m2": 1.03, "asymmetry": 0.0, "isotope": "49Ti", "quadrupole_coupling_size_MHz": 6.14, "highest_NQR_line_MHz": 1.32}, "O1": {"Vzz_1e21_V_per_m2": 2.59, "asymmetry": 0.17, "isotope": "17O", "quadrupole_coupling_size_MHz": 1.61, "highest_NQR_line_MHz": 0.479}, "O2": {"Vzz_1e21_V_per_m2": 1.52, "asymmetry": 0.08, "isotope": "17O", "quadrupole_coupling_size_MHz": 0.943, "highest_NQR_line_MHz": 0.283}, "O3": {"Vzz_1e21_V_per_m2": -1.23, "asymmetry": 0.32, "isotope": "17O", "quadrupole_coupling_size_MHz": 0.762, "highest_NQR_line_MHz": 0.224}, "O4": {"Vzz_1e21_V_per_m2": 1.48, "asymmetry": 0.25, "isotope": "17O", "quadrupole_coupling_size_MHz": 0.914, "highest_NQR_line_MHz": 0.271}, "O5": {"Vzz_1e21_V_per_m2": -2.12, "asymmetry": 0.88, "isotope": "17O", "quadrupole_coupling_size_MHz": 1.31, "highest_NQR_line_MHz": 0.354}, "O6": {"Vzz_1e21_V_per_m2": 2.73, "asymmetry": 0.04, "isotope": "17O", "quadrupole_coupling_size_MHz": 1.69, "highest_NQR_line_MHz": 0.507}}}, "structure": {"cell": {"a": 5.627, "c": 27.26}, "sites": [["Ba", "2c", 0, 0, 0.3728], ["Ba", "2d", "1/3", "2/3", 0.2885], ["Ba", "2d", "1/3", "2/3", 0.5423], ["La", "2c", 0, 0, 0.1228], ["La", "2d", "1/3", "2/3", 0.0408], ["La", "2d", "1/3", "2/3", 0.7948], ["Mg", "1a", 0, 0, 0], ["Mg", "2d", "1/3", "2/3", 0.1638], ["Ti", "1b", 0, 0, 0.5], ["Ti", "2c", 0, 0, 0.2444], ["Ti", "2d", "1/3", "2/3", 0.4152], ["Ti", "2d", "1/3", "2/3", 0.6696], ["Ti", "2d", "1/3", "2/3", 0.9179], ["O", "6g", 0.001, 0.4963, 0.3729], ["O", "6g", 0.0116, 0.4368, 0.8774], ["O", "6g", 0.0955, 0.314, 0.2043], ["O", "6g", 0.1009, 0.7564, 0.9585], ["O", "6g", 0.1551, 0.3421, 0.7126], ["O", "6g", 0.1651, 0.8321, 0.4576]], "relaxed_in": "r²SCAN", "starting_structure": "a calculated one from the Materials Project"}, "ground_state": {"method": "r²SCAN", "program": "dft", "energy_above_hull_meV_per_atom": 9, "magnetic_order": "none"}, "notes_on_the_results": {"notes": ["Where the asymmetry is near 1, Vzz's sign and axis say little.", "The remaining notes are on the crystal's structure and ground state.", "The crystal's relaxation began in space group P-1 with 60 atoms in the primitive cell, and ended within 0.03 Å of the higher symmetry of space group P-3."]}, "run_times": {"this_property": ["r²SCAN single point with electric field gradients (60 atoms, 70 k-points): 86 s on 16 vCPUs (Intel Xeon)."]}}